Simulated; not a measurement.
{"formula": "ScMgRuPd", "space_group": "P4mm", "property": "electric field gradients and quadrupole couplings", "method": {"name": "r²SCAN", "program": "our DFT code", "known_error": "In our tests on 74 crystals, 83 quadrupole couplings of various elements lay typically 10% from the measured ones, and within 25% four times in five, though small ones can be far off."}, "notes": ["The gradients are for atoms at rest. Vzz is the tensor's principal value of largest size. A coupling is the size of eQVzz/h, for the isotope's tabulated quadrupole moment Q (Stone, IAEA, INDC(NDS)-0833, 2021).", "The gradient at Pd is what is left of large parts that cancel. In our repeats of gradients over 0.3 × 10²¹ V/m² that passed our other checks, our DFT code's and VASP's sizes differed by over a quarter at 3 of 36 sites of Pd and 12 of 55 of Pt."], "caution": "Some of these results are doubtful; see the notes after them.", "values": {"sites": {"Sc": {"Vzz_1e21_V_per_m2": 0.84, "asymmetry": 0.0, "Vzz_axis": "along c (towards a neighbouring Mg)", "isotope": "45Sc", "quadrupole_coupling_size_MHz": 4.49, "highest_NQR_line_MHz": 0.963}, "Mg": {"Vzz_1e21_V_per_m2": 0.19, "asymmetry": 0.0, "isotope": "25Mg", "quadrupole_coupling_size_MHz": 0.918, "highest_NQR_line_MHz": 0.276}, "Ru": {"Vzz_1e21_V_per_m2": 4.75, "asymmetry": 0.0, "isotope": "101Ru", "quadrupole_coupling_size_MHz": 52.8, "highest_NQR_line_MHz": 15.8}, "Pd": {"Vzz_1e21_V_per_m2": -4.84, "asymmetry": 0.0, "isotope": "105Pd", "quadrupole_coupling_size_MHz": 77.3, "highest_NQR_line_MHz": 23.2}}}, "structure": {"cell": {"a": 3.219, "c": 6.237}, "sites": [["Sc", "1a", 0, 0, 0], ["Mg", "1a", 0, 0, 0.4767], ["Ru", "1b", 0.5, 0.5, 0.232], ["Pd", "1b", 0.5, 0.5, 0.7253]], "relaxed_in": "r²SCAN", "starting_structure": "a calculated one from the Alexandria database"}, "ground_state": {"method": "r²SCAN", "program": "our DFT code", "energy_above_hull_meV_per_atom": 70, "magnetic_order": "none"}, "notes_on_the_results": {"notes": ["At Mg, Ru and Pd, a coarser mesh of k-points may change the gradient by up to a quarter, or by 0.04 × 10²¹ V/m² where it is small."]}, "run_times": {"this_property": ["Our DFT code, r²SCAN single point with electric field gradients (4 atoms, 15,552 k-points): 32 s on 16 vCPUs (Intel Xeon).", "Our DFT code, r²SCAN single point with electric field gradients (4 atoms, 5,832 k-points): 22 s on 4 vCPUs (AMD EPYC).", "Together these used 10 vCPU-minutes."]}}